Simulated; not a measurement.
{"material": "amorphous B₃₇N₃₁C₂₇H₅ at 2.925 g/cm³", "nominal_atomic_percent": {"B": 37.0, "C": 27.0, "H": 5.0, "N": 31.0}, "how_its_cells_were_made": "Learned potentials (NEPs) cooled 6 melts of about 104 atoms (starting temperature 4000 K) at 8.8 to 560 K/ps, at the stated density. Of several coolings of each, the amorphous one of lowest energy was annealed by the learned potential PET-MAD. The amorphous ones were 5 from NEP89. VASP, in r²SCAN+rVV10 without spin, then relaxed each glass's atoms at 0 K. Springs hindered gas molecules from forming while it was hot. The density is an input. So fast a quench leaves far more dangling bonds than a real film has, and the composition may really crystallise or unmix.", "remarks": ["Some of these results are doubtful; see the notes after them."], "cell": "Number 2 of 5. One cell's values scatter about the glass's.", "atoms_in_the_cell": {"B": 38, "C": 28, "H": 5, "N": 33}, "structure": {"method": "A learned potential's quench, last relaxed in r²SCAN+rVV10 by our DFT code.", "cubic_cell_side_angstrom": 8.834, "positions_angstrom": {"B": [[0.17, 0.36, 5.02], [4.69, 5.91, 7.89], [3.69, 7.78, 2.69], [0.16, 4.31, 8.2], [7.86, 0.94, 7.36], [4.95, 3.32, 8.34], [4.08, 2.79, 5.79], [5.56, 6.11, 2.79], [4.22, 7.91, 0.42], [8.59, 4.9, 3.13], [4.24, 4.75, 4.08], [3.16, 2.47, 0.89], [2.08, 3.68, 2.96], [0.91, 4.15, 5.22], [4.42, 0.84, 5.44], [0.43, 7.36, 0.29], [2.06, 6.39, 7.82], [4.16, 2.24, 3.23], [1.88, 4.63, 1.18], [4.59, 7.16, 4.64], [5.85, 1.04, 0.4], [3.08, 5.4, 5.82], [3.64, 7.72, 6.73], [8.8, 6.79, 4.54], [6.49, 3.84, 3.98], [6.37, 8.39, 5.92], [0.99, 2.25, 1.04], [3.54, 5.0, 0.8], [6.78, 7.63, 8.19], [8.69, 2.64, 4.21], [6.66, 5.04, 8.08], [1.64, 6.49, 2.56], [0.62, 8.21, 6.73], [7.62, 5.22, 5.81], [2.03, 1.88, 4.87], [2.45, 8.3, 4.47], [7.01, 2.59, 2.35], [7.55, 3.28, 6.52]], "C": [[7.28, 6.23, 1.2], [6.95, 2.25, 7.49], [6.69, 4.95, 0.76], [7.2, 1.6, 1.11], [8.17, 7.25, 3.2], [3.43, 6.04, 4.46], [3.19, 0.12, 1.8], [7.85, 6.14, 2.53], [7.86, 1.98, 8.61], [1.05, 2.09, 6.37], [5.53, 4.63, 6.13], [1.76, 8.73, 1.6], [7.66, 8.48, 2.61], [6.63, 1.4, 4.34], [5.53, 1.95, 7.95], [1.78, 4.12, 7.45], [8.16, 0.57, 1.76], [1.64, 5.05, 8.51], [3.64, 8.54, 7.96], [4.43, 1.73, 6.88], [6.27, 6.07, 6.14], [0.72, 0.82, 1.51], [3.22, 1.06, 7.56], [1.47, 2.67, 7.72], [4.43, 6.26, 0.56], [0.2, 2.84, 8.71], [2.57, 6.99, 3.64], [5.73, 5.92, 1.3]], "H": [[2.53, 0.87, 6.75], [4.01, 4.01, 2.28], [6.02, 8.13, 1.42], [6.93, 4.01, 1.28], [6.6, 8.56, 2.86]], "N": [[1.17, 7.51, 7.83], [7.93, 4.73, 7.3], [1.24, 5.05, 2.53], [5.66, 4.96, 3.62], [1.91, 4.59, 6.17], [1.34, 7.37, 1.46], [7.97, 1.31, 4.33], [3.63, 1.91, 4.67], [0.03, 3.03, 5.8], [8.77, 5.3, 4.71], [3.7, 8.32, 5.36], [6.68, 3.93, 5.5], [5.33, 4.46, 7.53], [0.13, 7.75, 5.49], [2.48, 1.87, 8.47], [6.12, 6.41, 7.58], [1.95, 3.16, 1.56], [0.31, 0.86, 6.54], [5.88, 0.65, 5.07], [5.64, 8.44, 0.53], [1.54, 0.56, 4.45], [4.97, 7.39, 3.17], [4.07, 3.65, 0.54], [7.87, 3.54, 3.24], [5.84, 7.17, 5.45], [4.32, 4.2, 5.53], [3.39, 6.3, 7.03], [7.07, 8.56, 7.14], [5.94, 2.35, 3.45], [1.36, 3.04, 4.09], [3.62, 3.7, 3.16], [7.87, 7.13, 0.27], [3.78, 1.45, 1.9]]}}, "density": {"method": "It's an input.", "g_per_cm3": 2.93}, "pressure": {"method": "The static pressure at that density, in r²SCAN+rVV10 by our DFT code.", "known_error": "It was within 1.5 GPa of VASP's in 19 films. It depends on the quench, and isn't a prediction of a deposited film's stress.", "caution": "Some of these results are doubtful; see the notes after them.", "gpa": 13.6, "notes_on_the_results": {"caution": ["At this density the quenched network is strongly compressed, so the values below aren't those of a film that is free of stress."]}}, "thermal_conductivity": {"method": "Calculated by the harmonic theory of Allen and Feldman, in r²SCAN+rVV10 without spin, by our plane-wave PAW DFT code. That relaxed the cell's atoms again at its volume, to 0.003 eV/Å, and found its force constants by perturbation theory, at 500 eV and the k-point (¼, ¼, ¼). They were interpolated to 4×4×4 wavevectors. The long-ranged forces of the Born charges are left out in this cell, where the filled and empty levels at that k-point, which may be a defect's, lie within 0.5 eV, and the levels there are smeared by 0.05 eV. A mode's diffusivity sums its couplings to the others by the heat flux, and we gave that sum's delta function a Gaussian's standard deviation of 2.6 meV, which is four spacings of the lower half of the modes. The modes have Bose–Einstein statistics, and the structure is frozen at every temperature. Anharmonicity, the long free paths of sound waves, any electrons' heat and a film's interfaces are left out.", "known_error": "It failed its check, and can read far too low. For 17 films of silicon nitride, silicon and carbon at room temperature, it gave a median 0.7 of the measured value, and 0.4 to 1.0 for eight in ten. It told them apart no better than one constant does. Hydrogenated silicon came out at a third of the measured value, and a bulk diamond-like carbon at under a tenth. Three carbon films read 0.8 to 1.5 at room temperature, and 0.4 to 0.9 at 100 K.", "cautions": ["Some of these results are doubtful; see the notes after them."], "at_300_k_w_per_m_k": 2.0, "along_x_y_and_z_at_300_k_w_per_m_k": [1.84, 2.22, 1.93], "by_temperature_w_per_m_k": {"100 K": 0.475, "150 K": 0.882, "200 K": 1.3, "250 K": 1.68, "300 K": 2.0, "400 K": 2.47, "500 K": 2.79, "600 K": 3.0}, "notes_on_the_results": {"cautions": ["In this cell, some interpolated modes away from Γ are imaginary, and are left out.", "In this cell, halving or doubling the Gaussian changes the value at 300 K by 11%.", "In this cell, halving or doubling the Gaussian changes the value at 100 K by 37%."]}}, "notes_on_the_results": {"remarks": ["1 of the 6 melts ended with crystallites or stacked layers, and is left out."]}, "run_times": ["r²SCAN+rVV10 relaxation, perturbation theory and Allen–Feldman sums in our DFT code (104 atoms): 322 s on 16 vCPUs (AMD EPYC)."]}